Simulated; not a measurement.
{"formula": "Ag6(TeO6)(O2)", "space_group": "R-3", "property": "band gap and magnetic moments under pressure", "method": {"name": "r²SCAN, from cells of slightly less and more volume with the shape and atoms relaxed, at 0 K", "program": "dft", "known_error": "In our tests of r²SCAN on nine mostly stiff crystals without moments, the gap's dE/d ln V was on average 1.0 eV from the measured one and its dE/dP 7 meV per GPa, though a soft crystal's error per GPa can be many times that, and those tests say nothing of a magnet's slopes."}, "notes": ["The slopes leave out spin–orbit coupling, which can change them.", "The remaining notes are on the crystal's structure and ground state.", "Where the moments lie on non-metals, the gap in r²SCAN can be far narrower than a hybrid functional's.", "r²SCAN can choose the wrong magnetic order, or give one to a crystal that really has none."], "caution": "The crystal's structure or ground state is in some doubt; see the notes after the results.", "values": {"gap_slope_with_pressure_meV_per_GPa": -58.4, "gap_slope_with_log_volume_eV": 2.6, "least_direct_gap_slope_with_log_volume_eV": 2.66, "log_moment_slope_with_log_volume": 1.42, "hydrostatic_bulk_modulus_GPa": 44.5}, "structure": {"cell": {"a": 8.895, "c": 9.121}, "sites": [["Ag", "18f", 0.0387, 0.2549, 0.6941], ["Te", "3a", 0, 0, 0], ["O", "6c", 0, 0, 0.4272], ["O", "18f", 0.0913, 0.2087, 0.1211]], "relaxed_in": "r²SCAN", "starting_structure": "a calculated one from the Alexandria database"}, "ground_state": {"method": "r²SCAN", "program": "dft", "energy_above_hull_meV_per_atom": 42, "band_gap_eV": 0.1, "band_gap_with_spin_orbit_eV": 0.1, "magnetic_order": "antiferromagnetic"}, "notes_on_the_results": {"notes": ["With 1% less and more volume (steps of 0.01 in ln V), and the shape and atoms relaxed, in the same magnetic order, the pressure changes by +0.47 and −0.42 GPa, which is a bulk modulus of 44.5 GPa. Each 1% of volume changes a by 0.45% and c by 0.10%.", "The r²SCAN gap changes by −25 meV when squeezed and by +27 meV when stretched, so dE/d ln V is 2.60 eV and dE/dP is −58.4 meV per GPa.", "The least direct gap changes by −26 meV when squeezed and by +27 meV when stretched, so its dE/d ln V is 2.66 eV and its dE/dP is −59.9 meV per GPa.", "The integral of the spin density's size, which is 0.12 μB per atom, changes by −1.50% when squeezed and by +1.34% when stretched, so d ln m/d ln V is 1.42.", "The remaining notes are on the crystal's structure and ground state.", "The ground state's band edges weren't searched for again with spin–orbit coupling, so its gap with that may be too wide."]}, "run_times": {"this_property": ["r²SCAN relaxation in a fixed cell, 11 runs (30 atoms, 100 k-points, spin-polarised): from 45 s (1 step) to 2.1 min (6 steps) on 16 vCPUs (AMD EPYC), summing to 15 min.", "r²SCAN single point with band energies, 3 runs (30 atoms, 100 k-points, bands at 176 k-points, spin-polarised): 64 to 93 s each on 16 vCPUs (AMD EPYC), summing to 4.1 min.", "Together these used 5.1 vCPU-hours."]}}